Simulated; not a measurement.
{"formula": "CrMn2Co", "space_group": "P4/mmm", "property": "plasma frequency and Fermi velocity", "method": {"name": "r²SCAN", "program": "The DFT code and BoltzTraP2 26.3.1", "known_error": "In our tests on 28 metals, its plasma frequencies missed the measured ones by 13% in the median and were mostly too high, most of all in the magnets Fe and FeSn, at 1.7 and 2.6 times the measured."}, "notes": ["BoltzTraP2 interpolated the bands from 16560 irreducible k-points. The sums over the Fermi surface are at 300 K, without spin–orbit coupling. The plasma frequency is Drude's, unscreened. All electrons are taken to have one mean free path λ, which isn't calculated. Correlations that make electrons heavier are left out.", "These are the figures of the magnetic order that is given, and can change much with that order.", "The remaining notes are on the crystal's structure and ground state.", "r²SCAN puts the magnetic metals Cr, Fe and Co too low in energy beside many of their compounds, so one that has been made can seem unstable, most of all where that element is among its competing phases.", "r²SCAN can give a metal moments that are too large, or that the real one lacks, and can choose the wrong order.", "r²SCAN's large moments on Mn made several metals' volumes over 5% too large in our tests."], "caution": "The crystal's structure or ground state is in some doubt; see the notes after the results.", "structure": {"cell": {"a": 2.955, "c": 5.765}, "sites": [["Cr", "1a", 0, 0, 0], ["Mn", "2h", 0.5, 0.5, 0.2608], ["Co", "1b", 0, 0, 0.5]], "relaxed_in": "r²SCAN", "starting_structure": "a calculated one from the Alexandria database"}, "values": {"plasma_frequency_eV": 2.0, "rms_fermi_velocity_1e5_m_per_s": 3.06, "resistivity_times_mean_free_path_1e-16_ohm_m2": 44.7, "lowest_plasma_frequency_eV": 1.49, "highest_plasma_frequency_eV": 2.21, "resistivity_times_mean_free_path_along_best_axis_1e-16_ohm_m2": 37.7, "resistivity_times_mean_free_path_along_worst_axis_1e-16_ohm_m2": 70.7, "spin_polarisation_of_current_percent": 85}, "ground_state": {"method": "r²SCAN", "program": "dft", "energy_above_hull_meV_per_atom": 12, "magnetic_order": "ferrimagnetic"}, "notes_on_the_results": {"notes": ["The plasma frequency is 2.21 eV in the ab plane and 1.49 along c, with a root mean square of 2.00.", "The resistivity times λ is 37.7 × 10⁻¹⁶ Ω m² in the ab plane and 70.7 along c, with a harmonic mean of 44.7.", "The mean plasma frequency is 1.92 eV for the majority spin and 0.55 eV for the minority spin, which add in squares. In these sums the two spins have 0.19 and 0.02 states per eV and atom, with root-mean-square velocities of 3.05 and 3.07 × 10⁵ m/s. With one relaxation time, the current's spin polarisation is 85%, in favour of the majority spin.", "The remaining notes are on the crystal's structure and ground state.", "Another structure of this formula, one from the Materials Project in space group Fm-3m, lies 9 meV per atom below the crystal."]}, "run_times": {"this_property": ["r²SCAN single point with band energies (4 atoms, 3,872 k-points, bands at 147 k-points, spin-polarised): 42 s on 4 vCPUs (Intel Xeon).", "r²SCAN single point with band energies, 34 runs (4 atoms, 3,872 k-points, spin-polarised): from 11 s (bands at 354 k-points) to 29 s (bands at 868 k-points) on 16 vCPUs (Intel Xeon), summing to 11 min.", "BoltzTraP2, band interpolation and Boltzmann transport, 4 runs (4 atoms, 8 bands): from 9 s (147 irreducible k-points) to 51 s (2,312 irreducible k-points) on 4 vCPUs (AMD EPYC), summing to 81 s.", "BoltzTraP2, band interpolation and Boltzmann transport, 2 runs (4 atoms, 8 bands): 5.3 min (6,080 irreducible k-points) and 28 min (16,560 irreducible k-points) on 32 vCPUs.", "Together these used 21 vCPU-hours."]}}